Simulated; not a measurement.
{"formula": "Rb2HgGeBr6", "space_group": "R-3", "property": "spin–orbit splittings at the band edges", "method": {"name": "r²SCAN with spin–orbit coupling", "program": "dft", "known_error": "In our tests on 11 semiconductors with no atom heavier than tellurium, r²SCAN's split-off energies were typically 5% under the measured ones (in Carrier and Wei, arXiv:cond-mat/0403409), while its gaps are usually too narrow, and its spin splittings have had only one test against measurement (Sakano et al., arXiv:1205.3005)."}, "notes": ["The bands, and so the gap, were made self-consistent with spin–orbit coupling, with no atom moved.", "The crystal has an inversion, which with time reversal keeps every level twofold, so no band's spins are split.", "Coordinates of k are in the reciprocal axes of the conventional cell."], "caution": "The crystal's structure or ground state is in some doubt; see the notes after the results.", "values": {"r²SCAN_gap_without_the_coupling_eV": 0.58, "r²SCAN_gap_with_the_coupling_eV": 0.56, "valence_top_at": "zone-boundary point k = (0, 0.5, 1)", "conduction_bottom_at": "zone-boundary point k = (0.5, 0, 0.5)", "valence_spin_splitting_meV": 0, "valence_spin_splitting_coefficient_α_eV_Å": 0, "conduction_spin_splitting_meV": 0, "conduction_spin_splitting_coefficient_α_eV_Å": 0}, "structure": {"cell": {"a": 7.8, "c": 18.553}, "sites": [["Rb", "6c", 0, 0, 0.2499], ["Hg", "3a", 0, 0, 0], ["Ge", "3b", 0, 0, 0.5], ["Br", "18f", 0.0041, 0.4465, 0.2495]], "relaxed_in": "r²SCAN+rVV10", "starting_structure": "a calculated one from the Alexandria database"}, "ground_state": {"method": "r²SCAN+rVV10", "program": "dft", "energy_above_hull_meV_per_atom": 31, "magnetic_order": "none"}, "notes_on_the_results": {"notes": ["Without the coupling, neither edge is a threefold level that lies clear of the other bands, so no split-off energy is given.", "The remaining notes are on the crystal's structure and ground state.", "The crystal's relaxation began in space group R3 with 10 atoms in the primitive cell, and ended within 0.03 Å of the higher symmetry of space group R-3.", "At its size, the gap in r²SCAN+rVV10 is typically 20 to 40% too narrow, by our tests, and can be under half the real one."]}, "run_times": {"this_property": ["r²SCAN single point, 2 runs (10 atoms): 7 s (3×3×3 k-mesh) and 18 s (5×5×5 k-mesh) on 4 vCPUs (Intel Xeon).", "r²SCAN single point with band energies, 2 runs (10 atoms, 4×4×4 k-mesh): 12 s (bands at 82 k-points) and 32 s (bands at 79 k-points) on 16 vCPUs (Intel Xeon).", "r²SCAN single point with band energies, 2 runs (10 atoms, 4×4×4 k-mesh): 22 s (bands at 15 k-points) and 25 s (bands at 30 k-points) on 4 vCPUs (Intel Xeon).", "r²SCAN+SOC single point with band energies (10 atoms, 4×4×4 k-mesh, with a search for the band edges over many further k-points): 21 s on 16 vCPUs (Intel Xeon).", "Together these used 22 vCPU-minutes."]}}